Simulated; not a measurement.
{"series": "CH₃OH splitting across the bonds of hydrogenated amorphous silicon carbide (SiC:H) with 42% H", "what_changes": "the bond", "about": "These values are gathered from the members' own records, and the series may have further members that aren't given here. A pair of members is compared in the methods that have both. The methods disagree on it if two put it in opposite orders, each by more than any stated margin, and it's otherwise too close to tell if one is within that margin. Signs are counted likewise. A percentage is null where the mean size is within the margin. Agreement between methods doesn't show that they're right.", "quantities": [{"quantity": "the lowest top over the free gas, in eV", "methods_and_checks": ["Plane-wave PAW DFT in VASP 6.6.1, at Γ, in periodic amorphous cells with no surface, which a learned potential quenched or annealed and DFT relaxed. The learned potential PET-MAD searched the bonds, and r²SCAN+rVV10 repeated a few. The other methods are single points at its structures. A molecule H–Y splits across a bond M–X, to give M–Y and X–H. It reacts, with no second one to help it, and energies have no zero-point term. A top is a path's highest saddle, and its barrier counts from the lowest minimum found before it, inside the film. A lowest value is among the few bonds that DFT repeated, and a typical one is a mean over about three near the potential's median. Energies over the free gas include the strain of making room in a cell of fixed volume, which a surface would spare, and which can outweigh the bonds' own energies in a dense film or for a large molecule. At a metal, Y usually ends among several cations, of which M is only one and needn't be the nearest, so a film's different bonds can give much the same products. In a silicate X may have no second Si, so that the reaction there cuts no bridge between two Si. These reactions missed our thin check against measurements: the lowest energies of reaction were about 1.1 eV (530%) too low, the measured ones lay between our lowest and typical ones, and one of three orders was wrong. In small molecules all four functionals put such tops about 0.2 eV (15%) under CCSD(T)'s, so their agreement doesn't bound the error. A typical value is also unsure by about 0.2 eV (11 to 27%), from the choice of bonds. In films with a metal, a harder search moved values by up to 0.4 eV (about half their size), and a large molecule's typical ones by far more."], "members": [{"member": "Si–C", "note": "M and X stay bonded.", "r²SCAN+rVV10": 1.1, "r²SCAN": 1.52, "rev-vdW-DF2": 1.07, "PBE0-D3(BJ)": 1.18}, {"member": "Si–CH₃", "r²SCAN+rVV10": 1.6, "r²SCAN": 2.04, "rev-vdW-DF2": 1.61, "PBE0-D3(BJ)": 1.65}, {"member": "Si–H", "r²SCAN+rVV10": 1.08, "r²SCAN": 1.48, "rev-vdW-DF2": 1.11, "PBE0-D3(BJ)": 1.13}, {"member": "Si–Si", "r²SCAN+rVV10": 1.19, "r²SCAN": 1.58, "rev-vdW-DF2": 1.22, "PBE0-D3(BJ)": 1.3}], "agreement": {"margin": 0.1, "all methods": {"on_each_member's_sign": {"agree": 4, "disagree": 0}, "on_each_pair's_order": {"agree": 3, "disagree": 0, "too_close_to_tell": 3}}, "r²SCAN against r²SCAN+rVV10": {"on_each_member's_sign": {"agree": 4, "disagree": 0}, "on_each_pair's_order": {"agree": 3, "disagree": 0, "too_close_to_tell": 3}, "mean_difference": 0.412, "mean_absolute_difference_as_percent_of_the_mean_size": 33.2, "mean_absolute_difference_in_changes_between_members_as_percent_of_their_mean_size": 10.3}, "rev-vdW-DF2 against r²SCAN+rVV10": {"on_each_member's_sign": {"agree": 4, "disagree": 0}, "on_each_pair's_order": {"agree": 4, "disagree": 0, "too_close_to_tell": 2}, "mean_difference": 0.01, "mean_absolute_difference_as_percent_of_the_mean_size": 2.0, "mean_absolute_difference_in_changes_between_members_as_percent_of_their_mean_size": 12.1}, "PBE0-D3(BJ) against r²SCAN+rVV10": {"on_each_member's_sign": {"agree": 4, "disagree": 0}, "on_each_pair's_order": {"agree": 4, "disagree": 0, "too_close_to_tell": 2}, "mean_difference": 0.0725, "mean_absolute_difference_as_percent_of_the_mean_size": 5.8, "mean_absolute_difference_in_changes_between_members_as_percent_of_their_mean_size": 12.7}}}, {"quantity": "the barrier at the bond with the lowest top, in eV", "methods_and_checks": ["Plane-wave PAW DFT in VASP 6.6.1, at Γ, in periodic amorphous cells with no surface, which a learned potential quenched or annealed and DFT relaxed. The learned potential PET-MAD searched the bonds, and r²SCAN+rVV10 repeated a few. The other methods are single points at its structures. A molecule H–Y splits across a bond M–X, to give M–Y and X–H. It reacts, with no second one to help it, and energies have no zero-point term. A top is a path's highest saddle, and its barrier counts from the lowest minimum found before it, inside the film. A lowest value is among the few bonds that DFT repeated, and a typical one is a mean over about three near the potential's median. Energies over the free gas include the strain of making room in a cell of fixed volume, which a surface would spare, and which can outweigh the bonds' own energies in a dense film or for a large molecule. At a metal, Y usually ends among several cations, of which M is only one and needn't be the nearest, so a film's different bonds can give much the same products. In a silicate X may have no second Si, so that the reaction there cuts no bridge between two Si. These reactions missed our thin check against measurements: the lowest energies of reaction were about 1.1 eV (530%) too low, the measured ones lay between our lowest and typical ones, and one of three orders was wrong. In small molecules all four functionals put such tops about 0.2 eV (15%) under CCSD(T)'s, so their agreement doesn't bound the error. A typical value is also unsure by about 0.2 eV (11 to 27%), from the choice of bonds. In films with a metal, a harder search moved values by up to 0.4 eV (about half their size), and a large molecule's typical ones by far more."], "members": [{"member": "Si–C", "note": "M and X stay bonded.", "r²SCAN+rVV10": 1.38, "r²SCAN": 1.41, "rev-vdW-DF2": 1.22, "PBE0-D3(BJ)": 1.46}, {"member": "Si–CH₃", "r²SCAN+rVV10": 1.5, "r²SCAN": 1.51, "rev-vdW-DF2": 1.39, "PBE0-D3(BJ)": 1.59}, {"member": "Si–H", "r²SCAN+rVV10": 1.57, "r²SCAN": 1.59, "rev-vdW-DF2": 1.53, "PBE0-D3(BJ)": 1.58}, {"member": "Si–Si", "r²SCAN+rVV10": 1.68, "r²SCAN": 1.69, "rev-vdW-DF2": 1.63, "PBE0-D3(BJ)": 1.75}], "agreement": {"margin": 0.1, "all methods": {"on_each_member's_sign": {"agree": 4, "disagree": 0}, "on_each_pair's_order": {"agree": 3, "disagree": 0, "too_close_to_tell": 3}}, "r²SCAN against r²SCAN+rVV10": {"on_each_member's_sign": {"agree": 4, "disagree": 0}, "on_each_pair's_order": {"agree": 3, "disagree": 0, "too_close_to_tell": 3}, "mean_difference": 0.0175, "mean_absolute_difference_as_percent_of_the_mean_size": 1.1, "mean_absolute_difference_in_changes_between_members_as_percent_of_their_mean_size": 7.2}, "rev-vdW-DF2 against r²SCAN+rVV10": {"on_each_member's_sign": {"agree": 4, "disagree": 0}, "on_each_pair's_order": {"agree": 4, "disagree": 0, "too_close_to_tell": 2}, "mean_difference": -0.09, "mean_absolute_difference_as_percent_of_the_mean_size": 5.9, "mean_absolute_difference_in_changes_between_members_as_percent_of_their_mean_size": 43.3}, "PBE0-D3(BJ) against r²SCAN+rVV10": {"on_each_member's_sign": {"agree": 4, "disagree": 0}, "on_each_pair's_order": {"agree": 5, "disagree": 0, "too_close_to_tell": 1}, "mean_difference": 0.0625, "mean_absolute_difference_as_percent_of_the_mean_size": 4.1, "mean_absolute_difference_in_changes_between_members_as_percent_of_their_mean_size": 25.8}}}, {"quantity": "the lowest energy of reaction, in eV", "methods_and_checks": ["Plane-wave PAW DFT in VASP 6.6.1, at Γ, in periodic amorphous cells with no surface, which a learned potential quenched or annealed and DFT relaxed. The learned potential PET-MAD searched the bonds, and r²SCAN+rVV10 repeated a few. The other methods are single points at its structures. A molecule H–Y splits across a bond M–X, to give M–Y and X–H. It reacts, with no second one to help it, and energies have no zero-point term. A top is a path's highest saddle, and its barrier counts from the lowest minimum found before it, inside the film. A lowest value is among the few bonds that DFT repeated, and a typical one is a mean over about three near the potential's median. Energies over the free gas include the strain of making room in a cell of fixed volume, which a surface would spare, and which can outweigh the bonds' own energies in a dense film or for a large molecule. At a metal, Y usually ends among several cations, of which M is only one and needn't be the nearest, so a film's different bonds can give much the same products. In a silicate X may have no second Si, so that the reaction there cuts no bridge between two Si. These reactions missed our thin check against measurements: the lowest energies of reaction were about 1.1 eV (530%) too low, the measured ones lay between our lowest and typical ones, and one of three orders was wrong. In small molecules all four functionals put such tops about 0.2 eV (15%) under CCSD(T)'s, so their agreement doesn't bound the error. A typical value is also unsure by about 0.2 eV (11 to 27%), from the choice of bonds. In films with a metal, a harder search moved values by up to 0.4 eV (about half their size), and a large molecule's typical ones by far more."], "members": [{"member": "Si–C", "r²SCAN+rVV10": -1.73, "r²SCAN": -1.29, "rev-vdW-DF2": -1.51, "PBE0-D3(BJ)": -1.65}, {"member": "Si–CH₃", "r²SCAN+rVV10": -1.48, "r²SCAN": -1.39, "rev-vdW-DF2": -1.39, "PBE0-D3(BJ)": -1.35}, {"member": "Si–H", "r²SCAN+rVV10": -1.08, "r²SCAN": -0.78, "rev-vdW-DF2": -0.99, "PBE0-D3(BJ)": -0.91}, {"member": "Si–Si", "r²SCAN+rVV10": -0.4, "r²SCAN": -0.01, "rev-vdW-DF2": -0.12, "PBE0-D3(BJ)": -0.43}], "agreement": {"margin": 0.1, "all methods": {"on_each_member's_sign": {"agree": 3, "disagree": 0, "too_close_to_tell": 1}, "on_each_pair's_order": {"agree": 5, "disagree": 0, "too_close_to_tell": 1}}, "r²SCAN against r²SCAN+rVV10": {"on_each_member's_sign": {"agree": 3, "disagree": 0, "too_close_to_tell": 1}, "on_each_pair's_order": {"agree": 5, "disagree": 0, "too_close_to_tell": 1}, "mean_difference": 0.305, "mean_absolute_difference_as_percent_of_the_mean_size": 26.0, "mean_absolute_difference_in_changes_between_members_as_percent_of_their_mean_size": 26.0}, "rev-vdW-DF2 against r²SCAN+rVV10": {"on_each_member's_sign": {"agree": 4, "disagree": 0}, "on_each_pair's_order": {"agree": 6, "disagree": 0}, "mean_difference": 0.17, "mean_absolute_difference_as_percent_of_the_mean_size": 14.5, "mean_absolute_difference_in_changes_between_members_as_percent_of_their_mean_size": 15.9}, "PBE0-D3(BJ) against r²SCAN+rVV10": {"on_each_member's_sign": {"agree": 4, "disagree": 0}, "on_each_pair's_order": {"agree": 6, "disagree": 0}, "mean_difference": 0.0875, "mean_absolute_difference_as_percent_of_the_mean_size": 8.7, "mean_absolute_difference_in_changes_between_members_as_percent_of_their_mean_size": 14.8}}}, {"quantity": "a typical top over the free gas, in eV", "methods_and_checks": ["Plane-wave PAW DFT in VASP 6.6.1, at Γ, in periodic amorphous cells with no surface, which a learned potential quenched or annealed and DFT relaxed. The learned potential PET-MAD searched the bonds, and r²SCAN+rVV10 repeated a few. The other methods are single points at its structures. A molecule H–Y splits across a bond M–X, to give M–Y and X–H. It reacts, with no second one to help it, and energies have no zero-point term. A top is a path's highest saddle, and its barrier counts from the lowest minimum found before it, inside the film. A lowest value is among the few bonds that DFT repeated, and a typical one is a mean over about three near the potential's median. Energies over the free gas include the strain of making room in a cell of fixed volume, which a surface would spare, and which can outweigh the bonds' own energies in a dense film or for a large molecule. At a metal, Y usually ends among several cations, of which M is only one and needn't be the nearest, so a film's different bonds can give much the same products. In a silicate X may have no second Si, so that the reaction there cuts no bridge between two Si. These reactions missed our thin check against measurements: the lowest energies of reaction were about 1.1 eV (530%) too low, the measured ones lay between our lowest and typical ones, and one of three orders was wrong. In small molecules all four functionals put such tops about 0.2 eV (15%) under CCSD(T)'s, so their agreement doesn't bound the error. A typical value is also unsure by about 0.2 eV (11 to 27%), from the choice of bonds. In films with a metal, a harder search moved values by up to 0.4 eV (about half their size), and a large molecule's typical ones by far more."], "members": [{"member": "Si–C", "note": "It's over 3 bonds. A doubt at one of them: The path's stretches weren't all joined by saddles' own descents, so it may have a further hump.", "r²SCAN+rVV10": 2.97, "r²SCAN": 3.4, "rev-vdW-DF2": 2.97, "PBE0-D3(BJ)": 3.01}, {"member": "Si–CH₃", "note": "It's over 3 bonds.", "r²SCAN+rVV10": 2.57, "r²SCAN": 3.0, "rev-vdW-DF2": 2.57, "PBE0-D3(BJ)": 2.64}, {"member": "Si–H", "note": "It's over 3 bonds.", "r²SCAN+rVV10": 2.49, "r²SCAN": 2.92, "rev-vdW-DF2": 2.5, "PBE0-D3(BJ)": 2.5}, {"member": "Si–Si", "note": "It's over 3 bonds. The potential found a path of this reaction's own at only 16 of 40 random bonds.", "r²SCAN+rVV10": 2.72, "r²SCAN": 3.15, "rev-vdW-DF2": 2.74, "PBE0-D3(BJ)": 2.74}], "agreement": {"margin": 0.1, "all methods": {"on_each_member's_sign": {"agree": 4, "disagree": 0}, "on_each_pair's_order": {"agree": 4, "disagree": 0, "too_close_to_tell": 2}}, "r²SCAN against r²SCAN+rVV10": {"on_each_member's_sign": {"agree": 4, "disagree": 0}, "on_each_pair's_order": {"agree": 5, "disagree": 0, "too_close_to_tell": 1}, "mean_difference": 0.43, "mean_absolute_difference_as_percent_of_the_mean_size": 16.0, "mean_absolute_difference_in_changes_between_members_as_percent_of_their_mean_size": 0.0}, "rev-vdW-DF2 against r²SCAN+rVV10": {"on_each_member's_sign": {"agree": 4, "disagree": 0}, "on_each_pair's_order": {"agree": 5, "disagree": 0, "too_close_to_tell": 1}, "mean_difference": 0.0075, "mean_absolute_difference_as_percent_of_the_mean_size": 0.3, "mean_absolute_difference_in_changes_between_members_as_percent_of_their_mean_size": 4.4}, "PBE0-D3(BJ) against r²SCAN+rVV10": {"on_each_member's_sign": {"agree": 4, "disagree": 0}, "on_each_pair's_order": {"agree": 4, "disagree": 0, "too_close_to_tell": 2}, "mean_difference": 0.035, "mean_absolute_difference_as_percent_of_the_mean_size": 1.3, "mean_absolute_difference_in_changes_between_members_as_percent_of_their_mean_size": 12.6}}}, {"quantity": "a typical barrier, in eV", "methods_and_checks": ["Plane-wave PAW DFT in VASP 6.6.1, at Γ, in periodic amorphous cells with no surface, which a learned potential quenched or annealed and DFT relaxed. The learned potential PET-MAD searched the bonds, and r²SCAN+rVV10 repeated a few. The other methods are single points at its structures. A molecule H–Y splits across a bond M–X, to give M–Y and X–H. It reacts, with no second one to help it, and energies have no zero-point term. A top is a path's highest saddle, and its barrier counts from the lowest minimum found before it, inside the film. A lowest value is among the few bonds that DFT repeated, and a typical one is a mean over about three near the potential's median. Energies over the free gas include the strain of making room in a cell of fixed volume, which a surface would spare, and which can outweigh the bonds' own energies in a dense film or for a large molecule. At a metal, Y usually ends among several cations, of which M is only one and needn't be the nearest, so a film's different bonds can give much the same products. In a silicate X may have no second Si, so that the reaction there cuts no bridge between two Si. These reactions missed our thin check against measurements: the lowest energies of reaction were about 1.1 eV (530%) too low, the measured ones lay between our lowest and typical ones, and one of three orders was wrong. In small molecules all four functionals put such tops about 0.2 eV (15%) under CCSD(T)'s, so their agreement doesn't bound the error. A typical value is also unsure by about 0.2 eV (11 to 27%), from the choice of bonds. In films with a metal, a harder search moved values by up to 0.4 eV (about half their size), and a large molecule's typical ones by far more."], "members": [{"member": "Si–C", "note": "It's over 3 bonds. A doubt at one of them: The path's stretches weren't all joined by saddles' own descents, so it may have a further hump.", "r²SCAN+rVV10": 2.89, "r²SCAN": 2.91, "rev-vdW-DF2": 2.74, "PBE0-D3(BJ)": 2.94}, {"member": "Si–CH₃", "note": "It's over 3 bonds.", "r²SCAN+rVV10": 2.25, "r²SCAN": 2.26, "rev-vdW-DF2": 2.08, "PBE0-D3(BJ)": 2.36}, {"member": "Si–H", "note": "It's over 3 bonds.", "r²SCAN+rVV10": 2.3, "r²SCAN": 2.3, "rev-vdW-DF2": 2.17, "PBE0-D3(BJ)": 2.31}, {"member": "Si–Si", "note": "It's over 3 bonds. The potential found a path of this reaction's own at only 16 of 40 random bonds.", "r²SCAN+rVV10": 1.63, "r²SCAN": 1.64, "rev-vdW-DF2": 1.59, "PBE0-D3(BJ)": 1.74}], "agreement": {"margin": 0.1, "all methods": {"on_each_member's_sign": {"agree": 4, "disagree": 0}, "on_each_pair's_order": {"agree": 5, "disagree": 0, "too_close_to_tell": 1}}, "r²SCAN against r²SCAN+rVV10": {"on_each_member's_sign": {"agree": 4, "disagree": 0}, "on_each_pair's_order": {"agree": 5, "disagree": 0, "too_close_to_tell": 1}, "mean_difference": 0.01, "mean_absolute_difference_as_percent_of_the_mean_size": 0.4, "mean_absolute_difference_in_changes_between_members_as_percent_of_their_mean_size": 1.6}, "rev-vdW-DF2 against r²SCAN+rVV10": {"on_each_member's_sign": {"agree": 4, "disagree": 0}, "on_each_pair's_order": {"agree": 5, "disagree": 0, "too_close_to_tell": 1}, "mean_difference": -0.122, "mean_absolute_difference_as_percent_of_the_mean_size": 5.4, "mean_absolute_difference_in_changes_between_members_as_percent_of_their_mean_size": 10.7}, "PBE0-D3(BJ) against r²SCAN+rVV10": {"on_each_member's_sign": {"agree": 4, "disagree": 0}, "on_each_pair's_order": {"agree": 5, "disagree": 0, "too_close_to_tell": 1}, "mean_difference": 0.07, "mean_absolute_difference_as_percent_of_the_mean_size": 3.1, "mean_absolute_difference_in_changes_between_members_as_percent_of_their_mean_size": 9.4}}}, {"quantity": "a typical energy of reaction, in eV", "methods_and_checks": ["Plane-wave PAW DFT in VASP 6.6.1, at Γ, in periodic amorphous cells with no surface, which a learned potential quenched or annealed and DFT relaxed. The learned potential PET-MAD searched the bonds, and r²SCAN+rVV10 repeated a few. The other methods are single points at its structures. A molecule H–Y splits across a bond M–X, to give M–Y and X–H. It reacts, with no second one to help it, and energies have no zero-point term. A top is a path's highest saddle, and its barrier counts from the lowest minimum found before it, inside the film. A lowest value is among the few bonds that DFT repeated, and a typical one is a mean over about three near the potential's median. Energies over the free gas include the strain of making room in a cell of fixed volume, which a surface would spare, and which can outweigh the bonds' own energies in a dense film or for a large molecule. At a metal, Y usually ends among several cations, of which M is only one and needn't be the nearest, so a film's different bonds can give much the same products. In a silicate X may have no second Si, so that the reaction there cuts no bridge between two Si. These reactions missed our thin check against measurements: the lowest energies of reaction were about 1.1 eV (530%) too low, the measured ones lay between our lowest and typical ones, and one of three orders was wrong. In small molecules all four functionals put such tops about 0.2 eV (15%) under CCSD(T)'s, so their agreement doesn't bound the error. A typical value is also unsure by about 0.2 eV (11 to 27%), from the choice of bonds. In films with a metal, a harder search moved values by up to 0.4 eV (about half their size), and a large molecule's typical ones by far more."], "members": [{"member": "Si–C", "note": "It's over 3 bonds.", "r²SCAN+rVV10": 0.94, "r²SCAN": 1.37, "rev-vdW-DF2": 1.06, "PBE0-D3(BJ)": 1.03}, {"member": "Si–CH₃", "note": "It's over 3 bonds.", "r²SCAN+rVV10": -1.27, "r²SCAN": -1.18, "rev-vdW-DF2": -1.16, "PBE0-D3(BJ)": -1.16}, {"member": "Si–H", "note": "It's over 3 bonds.", "r²SCAN+rVV10": -0.06, "r²SCAN": 0.27, "rev-vdW-DF2": 0.06, "PBE0-D3(BJ)": 0.02}, {"member": "Si–Si", "note": "It's over 3 bonds. The potential found a path of this reaction's own at only 16 of 40 random bonds.", "r²SCAN+rVV10": 0.63, "r²SCAN": 1.03, "rev-vdW-DF2": 0.86, "PBE0-D3(BJ)": 0.61}], "agreement": {"margin": 0.1, "all methods": {"on_each_member's_sign": {"agree": 3, "disagree": 0, "too_close_to_tell": 1}, "on_each_pair's_order": {"agree": 6, "disagree": 0}}, "r²SCAN against r²SCAN+rVV10": {"on_each_member's_sign": {"agree": 3, "disagree": 0, "too_close_to_tell": 1}, "on_each_pair's_order": {"agree": 6, "disagree": 0}, "mean_difference": 0.313, "mean_absolute_difference_as_percent_of_the_mean_size": 43.1, "mean_absolute_difference_in_changes_between_members_as_percent_of_their_mean_size": 14.9}, "rev-vdW-DF2 against r²SCAN+rVV10": {"on_each_member's_sign": {"agree": 3, "disagree": 0, "too_close_to_tell": 1}, "on_each_pair's_order": {"agree": 6, "disagree": 0}, "mean_difference": 0.145, "mean_absolute_difference_as_percent_of_the_mean_size": 20.0, "mean_absolute_difference_in_changes_between_members_as_percent_of_their_mean_size": 4.9}, "PBE0-D3(BJ) against r²SCAN+rVV10": {"on_each_member's_sign": {"agree": 3, "disagree": 0, "too_close_to_tell": 1}, "on_each_pair's_order": {"agree": 6, "disagree": 0}, "mean_difference": 0.065, "mean_absolute_difference_as_percent_of_the_mean_size": 10.3, "mean_absolute_difference_in_changes_between_members_as_percent_of_their_mean_size": 5.5}}}]}